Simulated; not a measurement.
{"formula": "Tl2IrBr2F4", "space_group": "C2/m", "property": "a calculation that gave no result", "of": {"calculation": "magnetocrystalline anisotropy", "settings": {"functional": "r2SCAN", "self-consistent": false}}, "method": {"name": "magnetocrystalline anisotropy, for the crystal as relaxed in r²SCAN+rVV10", "program": "dft"}, "notes": ["The remaining notes are on the crystal's structure and ground state.", "Without a U, the gap in r²SCAN+rVV10 of a compound with moments on an open d shell can be several times too narrow.", "The magnetic orders were compared without spin–orbit coupling, which is strong on Ir, and can change which is lowest.", "r²SCAN+rVV10 can choose the wrong magnetic order, or give one to a crystal that really has none."], "caution": "The crystal's structure or ground state is in some doubt; see the notes after the results.", "structure": {"cell": {"a": 11.644, "b": 6.371, "c": 5.015, "beta": 91.93}, "sites": [["Tl", "4i", 0.3707, 0, 0.2901], ["Ir", "2a", 0, 0, 0], ["Br", "4i", 0.1878, 0, 0.78], ["F", "8j", 0.0589, 0.2229, 0.2291]], "relaxed_in": "r²SCAN+rVV10", "starting_structure": "a calculated one from the Alexandria database"}, "ground_state": {"method": "r²SCAN+rVV10", "program": "dft", "energy_above_hull_meV_per_atom": 44, "magnetic_order": "ferromagnetic", "kind_of_order_is_decided_in_this_method": false}, "notes_on_the_results": {"notes": ["The anisotropy is not settled, since second variation couldn't be solved, and self-consistent runs alone aren't made for an order of so low a symmetry. The finest k-mesh has 90 points, with a smearing of 0.05 eV.", "The remaining notes are on the crystal's structure and ground state.", "The magnetic order is undecided, since the lowest states are too close to rank with confidence.", "The gap depends on the order: in r²SCAN+rVV10 and on the same k-points, another state, with opposed spins and no net moment, has a gap that is 0.10 eV wider."]}, "run_times": {"this_calculation": ["r²SCAN single point with force-theorem magnetic anisotropy, stopped by an error (9 atoms, 90 k-points, spin-polarised): 18 s on 16 vCPUs (Intel Xeon).", "r²SCAN single point (9 atoms, 90 k-points, spin-polarised): 53 s on 4 vCPUs (Intel Xeon).", "pymatgen, Ewald sums of magnetic dipoles: 1 s on 4 vCPUs (Intel Xeon).", "Together these used 8.4 vCPU-minutes."]}}